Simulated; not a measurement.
{"formula": "LaYRh4Sn2", "space_group": "P-6m2", "property": "orbital make-up of the electronic states", "method": {"name": "r²SCAN, with Löwdin's projections of the states", "program": "our DFT code", "known_error": "In our tests on 61 crystals, our DFT code and VASP agreed within 0.05 eV on a centre and 1 point on a share nine times in ten, but another choice of orbitals often changes a share by 10 to 60% of itself, and typically moves a centre by 0.1 eV, or by 0.3 for an early metal's d and 0.7 for a metal's p."}, "notes": ["Our DFT code projects the states on free atoms' orbitals, made orthogonal by Löwdin's method, and our own script averages over energy, so counts and shares are approximate.", "A shell's centre is the mean energy of the middle 80% of its filled states, over all its element's atoms, and its marks are the means around their 10% and 90% points. Its count includes its share of the bonds, so a formally empty shell has one too.", "Energies are from the Fermi level, and states are counted down to −12 eV, or −17 for La 5d, Y 4d, Sn 5s and Sn 5p. A shell may have gaps between its marks, so its centre is a mean and needn't be a level. Weight in a distant band can pull a mark far out, and the centre too.", "Densities of states are of both spins, and are converged to about 5%, except beside narrow peaks and in dips. Those at the Fermi level are averaged over about 0.1 eV, so beside a steep edge they take in its tail.", "The rest of the states lies in shells that aren't named, such as most elements' outer s, or in no orbital, as between the atoms. Most metals' empty p shells aren't projected on, so their neighbours' counts and shares take in part of that weight.", "The d shells of La and Y are wide enough to take in part of the neighbours' states, so their weight in the filled states and at the Fermi level can be too high.", "The f shell of La is empty in the free atom, so its count is mixed in from other states, and its weight in the filled states and at the Fermi level depends much on the projection.", "These states are calculated without spin–orbit coupling, which would split Sn 5p."], "values": {"filled_shells": {"La 5d": {"electrons_per_atom": 2.0, "centre_eV": -2.42, "lower_mark_eV": -5.9, "upper_mark_eV": -0.4}, "La 4f": {"electrons_per_atom": 0.2, "centre_eV": -1.74, "lower_mark_eV": -3.6, "upper_mark_eV": -0.4}, "Y 4d": {"electrons_per_atom": 1.9, "centre_eV": -2.46, "lower_mark_eV": -5.9, "upper_mark_eV": -0.4}, "Rh 4d": {"electrons_per_atom": 8.5, "centre_eV": -2.18, "lower_mark_eV": -3.9, "upper_mark_eV": -0.9}, "Sn 5s": {"electrons_per_atom": 1.3, "centre_eV": -8.13, "lower_mark_eV": -8.8, "upper_mark_eV": -3.9}, "Sn 5p": {"electrons_per_atom": 2.6, "centre_eV": -3.35, "lower_mark_eV": -4.8, "upper_mark_eV": -0.7}}, "states_at_the_fermi_level_per_eV_per_atom": 0.52, "mean_states_per_eV_per_atom_in_ranges_from_the_fermi_level": {"−1.5 to 0 eV": 1.14, "−0.3 to 0 eV": 0.62, "0 to 0.3 eV": 0.55, "0 to 1.5 eV": 0.54}, "shares_at_the_fermi_level_percent": {"Rh 4d": 38, "Sn 5p": 20, "La 5d": 13, "Y 4d": 13, "Sn 5s": 1, "La 4f": 1, "the rest": 13}, "states_at_the_fermi_level_per_eV_per_atom_of_its_element": {"La 5d": 0.55, "La 4f": 0.053, "Y 4d": 0.53, "Rh 4d": 0.39, "Sn 5s": 0.03, "Sn 5p": 0.42}}, "structure": {"cell": {"a": 4.476, "c": 9.301}, "sites": [["La", "1a", 0, 0, 0], ["Y", "1d", "1/3", "2/3", 0.5], ["Rh", "2g", 0, 0, 0.3367], ["Rh", "2h", "1/3", "2/3", 0.1802], ["Sn", "2i", "2/3", "1/3", 0.2627]], "relaxed_in": "r²SCAN", "starting_structure": "a calculated one from the Open Quantum Materials Database"}, "ground_state": {"method": "r²SCAN", "program": "our DFT code", "energy_above_hull_meV_per_atom": 40, "magnetic_order": "none"}, "notes_on_the_results": {"notes": ["Within 1.5 eV of the Fermi level the density of states, per eV and atom and averaged over about 0.1 eV, is highest (2.22) at −1.40 eV. It stays above half of that from −2.38 to −0.83 eV, which reaches beyond those 1.5 eV. Within 1.5 eV of the Fermi level it is lowest (0.24) at +1.15 eV."]}, "run_times": {"this_property": ["Our DFT code, r²SCAN single point with density of states (8 atoms, 324 k-points, 2,023-point k-mesh for the density of states): 77 s on 4 vCPUs (AMD EPYC)."]}}